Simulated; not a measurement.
{"formula": "MgTa1.786Bi0.214O6", "space_group": "P4_2/mnm", "property": "random alloy", "of": {"alloy": "Mg(Ta1-xBix)2O6", "x": 0.107}, "method": {"name": "r²SCAN on a special quasirandom cell of 126 atoms, at 0 K and without the entropy of mixing; the gap is HSE06's without spin–orbit coupling, self-consistent on one k-point, plus what a dense mesh adds in the end members, and with degenerate band edges averaged", "program": "The DFT code, and icet 4.0 for the arrangement", "known_error": "In our tests on 25 oxides of early transition metals to which it gave 2 to 4 eV, HSE06 missed the measured gap, mostly an edge of absorption, by 0.4 eV on average, and was usually too wide."}, "notes": ["In our tests two codes' mixing energies differed by up to 1.3 meV per atom, which here would be 0.06 eV in the interaction parameter.", "The cell holds only 3 Bi atoms, so it is a rough stand-in for a random alloy.", "The distances are means over each shared site's 6 nearest atoms."], "values": {"band_gap_eV": 3.12, "band_gap_with_spin_orbit_eV": 3.15, "gap_type": null, "bowing_at_this_x_eV": null, "end_members_gaps_in_this_structure_eV": {"MgTa2O6": 4.44, "Bi2MgO6": 1.04}, "mixing_energy_meV_per_atom": 6.8, "interaction_parameter_eV_per_shared_site": 0.318, "formation_energy_eV_per_atom": -2.941, "density_g_per_cm3": 7.81, "volume_Å3_per_atom": 11.54, "volume_above_vegards_law_percent": 0.1, "mean_nearest_neighbour_distances_Å": {"Ta–O": 1.99, "Bi–O": 2.08}}, "structure": {"cell": {"a": 4.74, "c": 9.247}, "sites": [["Mg", "2a", 0, 0, 0], [{"Ta": 0.893, "Bi": 0.107}, "4e", 0, 0, 0.3319], ["O", "4f", 0.3101, 0.3101, 0], ["O", "8j", 0.2987, 0.2987, 0.3252]], "relaxed_in": "r²SCAN", "starting_structure": "one between the relaxed MgTa2O6 and Bi2MgO6, both begun in the structure of MgTa2O6, which is a measured one from the Crystallography Open Database"}, "ground_state": {"method": "r²SCAN", "program": "dft", "energy_above_hull_meV_per_atom": 19}, "notes_on_the_results": {"notes": ["The conduction bottom has only 17% of its weight at Γ. So the gap is neither direct nor indirect, and may be that of an impurity level within MgTa2O6's gap.", "The gap with spin–orbit coupling is HSE06's, plus the 0.03 eV that the coupling adds to r²SCAN's gap in this cell.", "The bowing has no value, since a band edge is unlike the end members'. Taken as they stand, the gaps would give 10.46 eV.", "Among measured and predicted phases the hull is of MgTa2O6 (Pbcn), BiTaO4 (Pnna), Mg4Ta2O9 (P-3c1) and solid O2 (C2/m), and lies 12 meV per atom below the end members in this structure, from which the mixing energy is taken.", "The structure is the supercell's average, in MgTa2O6's symmetry, and the atoms lie up to 0.14 Å from its sites. A learned potential took the relaxation's first steps, and DFT finished it.", "The formation energy is relative to hcp Mg, bcc Ta, rhombohedral Bi and O₂ molecules.", "The MgTa₂O₆ on the hull lies 6 meV per atom below a measured form, which is in space group P4_2/mnm (COD 2002433)."]}, "run_times": {"this_property": ["r²SCAN single point, 3 runs (18 atoms): from 4 s (36 k-points) to 16 s (192 k-points) on 4 vCPUs, summing to 28 s.", "r²SCAN relaxation (18 atoms, 75 k-points, 6 steps): 8 s on 4 vCPUs (Intel Xeon 6975P-C).", "r²SCAN single point with band energies, 3 runs (18 atoms, 75 k-points): from 7 s (bands at 10 k-points) to 11 s (bands at 59 k-points) on 4 vCPUs (Intel Xeon 6975P-C), summing to 25 s.", "r²SCAN+SOC single point with band energies (18 atoms, 36 k-points, bands at 12 k-points): 14 s on 4 vCPUs (AMD EPYC 9R45).", "The learned potential PET-MAD, first guess at the structure, which DFT may not use (18 atoms): 18 s on 4 vCPUs (Intel Xeon).", "r²SCAN single point, 7 runs (18 atoms): from 9 s (75 k-points, light settings) to 17 s (75 k-points, spin-polarised) on 4 vCPUs (Intel Xeon), summing to 99 s.", "r²SCAN relaxation, 2 runs: 11 s (18 atoms, 192 k-points, 5 steps) and 98 s (126 atoms, 2×2×2 k-mesh, 8 steps) on 16 vCPUs (Intel Xeon).", "r²SCAN relaxation, 2 runs (18 atoms): 14 s (64 k-points, 2 steps) and 16 s (36 k-points, 7 steps) on 4 vCPUs (Intel Xeon).", "r²SCAN single point with band energies, 2 runs: 14 s (18 atoms, 100 k-points, bands at 78 k-points) and 28 s (126 atoms, 1 k-point, bands at 3 k-points) on 16 vCPUs (Intel Xeon).", "r²SCAN single point with band energies, 3 runs (18 atoms): from 6 s (7 k-points, bands at 2 k-points) to 12 s (100 k-points, bands at 3 k-points) on 4 vCPUs (Intel Xeon), summing to 25 s.", "The learned potential PET-MAD, relaxations of the shaken end members, with the choice of their supercell (126 atoms): 99 s on 4 vCPUs (AMD EPYC).", "HSE06 single point with band energies, 4 runs (18 atoms, bands at 2 k-points): from 14 s (32 k-points) to 32 s (64 k-points) on 16 vCPUs (Intel Xeon), summing to 99 s.", "icet and the learned potential PET-MAD, search for a special quasirandom structure, and its relaxation to start DFT from (126 atoms): 62 s on 4 vCPUs (AMD EPYC).", "r²SCAN+SOC single point with band energies, 2 runs (18 atoms, 7 k-points, bands at 2 k-points): 16 to 20 s each on 4 vCPUs (Intel Xeon).", "r²SCAN+SOC single point with band energies (126 atoms, 1 k-point, bands at 1 k-point): 1.8 min on 16 vCPUs (Intel Xeon).", "HSE06 single point with unfolded bands (126 atoms, 1 k-point, bands at 2 k-points): 32 min on 16 vCPUs (Intel Xeon).", "Together these used 11 vCPU-hours.", "Of these, the runs added for a random alloy's supercell (methods run: r²SCAN, a learned potential, HSE06, r²SCAN+SOC) used 11 vCPU-hours.", "A calculation may also rest on runs that weren't added for it.", "Its runs, timed or not, include those on its pure end members."]}}